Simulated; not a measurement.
{"formula": "CaAlO(BO3)", "space_group": "Ccc2", "property": "Seebeck coefficient against doping and temperature", "of": {"carriers": "holes"}, "method": {"name": "Boltzmann equation at a constant relaxation time, on r²SCAN's bands with spin–orbit coupling", "program": "The DFT code and BoltzTraP2 26.3.1"}, "notes": ["BoltzTraP2 interpolated the bands from 81 k-points that symmetry leaves distinct, and misses further points near the edges by about 1 meV.", "Each mass is that of one parabolic band with as many holes and the same conductivity or Seebeck coefficient.", "While one sign of carrier conducts, the coefficient depends on how the relaxation time changes with energy, and not on its length. The second set of values has scattering in proportion to the density of states, which in doped crystals missed measurements by more, nearly always falling short, and sometimes had the wrong sign.", "Doping only moves the Fermi level in the static crystal's bands, which is crude at 10²¹ per cm³. Phonon drag and polarons are left out, and whether the crystal can be so doped or so heated isn't calculated.", "The remaining notes are on the crystal's structure and ground state.", "The gap in r²SCAN is typically 20 to 30% too narrow, by our tests."], "caution": "Some of these results are doubtful; see the notes after them.", "structure": {"cell": {"a": 8.259, "b": 15.232, "c": 5.751}, "sites": [["Ca", "8d", 0.1426, 0.093, 0], ["Al", "8d", 0.0136, 0.294, 0.2713], ["B", "8d", 0.2368, 0.39, 0.5342], ["O", "8d", 0.0316, 0.2332, 0.018], ["O", "8d", 0.131, 0.0579, 0.5632], ["O", "8d", 0.1511, 0.3671, 0.7316], ["O", "8d", 0.1881, 0.3611, 0.3169]], "relaxed_in": "r²SCAN", "starting_structure": "a measured one from the Crystallography Open Database"}, "values": {"net_doping_per_cm3": [1e+18, 1e+19, 1e+20, 1e+21], "seebeck_coefficient_microvolt_per_K": {"300 K": [740, 542, 343, 144], "600 K": [822, 623, 425, 232], "900 K": [874, 675, 477, 282]}, "seebeck_coefficient_with_scattering_by_density_of_states_microvolt_per_K": {"300 K": [721, 523, 325, 125], "600 K": [796, 598, 400, 206], "900 K": [852, 654, 456, 262]}, "seebeck_coefficient_by_axis_microvolt_per_K": {"a": {"300 K": [784, 586, 389, 206], "600 K": [868, 670, 472, 276], "900 K": [910, 712, 514, 316]}, "b": {"300 K": [819, 621, 427, 263], "600 K": [928, 730, 531, 333], "900 K": [934, 736, 537, 336]}, "c": {"300 K": [731, 533, 334, 130], "600 K": [799, 601, 403, 207], "900 K": [851, 653, 455, 260]}}, "conductivity_over_relaxation_time_1e18_per_ohm_m_s": {"300 K": [0.0017, 0.017, 0.17, 1.4], "600 K": [0.00099, 0.0099, 0.098, 0.9], "900 K": [0.00076, 0.0076, 0.076, 0.73]}, "conductivity_over_relaxation_time_by_axis_1e18_per_ohm_m_s": {"a": {"300 K": [0.00052, 0.0052, 0.051, 0.47], "600 K": [0.00045, 0.0045, 0.045, 0.44], "900 K": [0.00043, 0.0043, 0.042, 0.42]}, "b": {"300 K": [0.00019, 0.0019, 0.019, 0.18], "600 K": [0.00027, 0.0027, 0.027, 0.28], "900 K": [0.00031, 0.0031, 0.031, 0.32]}, "c": {"300 K": [0.0044, 0.044, 0.43, 3.5], "600 K": [0.0022, 0.022, 0.22, 2.0], "900 K": [0.0016, 0.015, 0.15, 1.4]}}, "fermi_level_below_the_valence_band_top_eV": {"300 K": [-0.18, -0.12, -0.06, 0.01], "600 K": [-0.41, -0.29, -0.17, -0.05], "900 K": [-0.66, -0.48, -0.3, -0.11]}, "conductivity_mass_in_electron_masses": {"300 K": [17, 17, 17, 20], "600 K": [29, 29, 29, 31], "900 K": [37, 37, 37, 39]}, "seebeck_mass_in_electron_masses": {"300 K": [6.7, 6.7, 6.7, 5.8], "600 K": [6.3, 6.4, 6.3, 6.3], "900 K": [6.3, 6.3, 6.3, 6.3]}, "highest_power_factor_over_relaxation_time_1e10_W_per_m_K2_s": {"300 K": 3.2, "600 K": 4.8, "900 K": 5.8}, "doping_at_that_power_factor_per_cm3": {"300 K": 6e+20, "600 K": 1e+21, "900 K": 1e+21}, "seebeck_coefficient_at_that_power_factor_microvolt_per_K": {"300 K": 194, "600 K": 232, "900 K": 282}, "gap_of_these_bands_eV": 5.45}, "ground_state": {"method": "r²SCAN", "program": "dft", "energy_above_hull_meV_per_atom": 10, "magnetic_order": "none"}, "notes_on_the_results": {"notes": ["The holes are so heavy that they may hop rather than move in bands, which the calculation assumes.", "The bands have a gap of 5.45 eV, against a gap of 5.46 eV without spin–orbit coupling.", "Within 0.3 eV of their top, the valence bands have maxima at Γ (one valley), at a point near k = (0.57, 0, 0.5) (2 valleys, 0.09 eV lower), at a point near k = (0, 0.6, 0.19) (2 valleys, 0.09 eV lower), at the zone-boundary point k = (0, 1, 0.5) (one valley, 0.15 eV lower) and further off at other points. Here k is in the reciprocal axes of the conventional cell. Valleys with a barrier of under 15 meV between them count as one.", "The values without an axis are for grains of all orientations side by side. It can conduct under 5% as well along b as it does at best, so the coefficient there is of little use.", "The highest power factor is sought among the dopings of 10¹⁷ to 10²¹ per cm³ that give the coefficient the carriers' own sign, and leave the Fermi level within 0.5 eV of the gap. At 600 and 900 K it is still rising at one of those limits."], "on_the_method": {"known_error": "In our only tests with gaps over 1 eV in r²SCAN, on three oxides and TiCoSb, whose gaps reach 2.2 eV, it fell short of all 14 measured coefficients, typically by a third."}}, "run_times": {"this_property": ["r²SCAN+SOC single point with band energies, 3 runs (28 atoms, 24 k-points): from 48 s (bands at 25 k-points) to 1.7 min (bands at 57 k-points) on 16 vCPUs (AMD EPYC), summing to 3.4 min.", "BoltzTraP2, band interpolation and Boltzmann transport (28 atoms, 42 bands, 81 irreducible k-points): 5 s on 4 vCPUs (AMD EPYC).", "BoltzTraP2, band interpolation and search for valleys (28 atoms, 42 bands, 81 irreducible k-points): 2 s on 4 vCPUs (AMD EPYC).", "Together these used 54 vCPU-minutes."]}}